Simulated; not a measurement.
{"formula": "BaAg2Ga2", "space_group": "P4/nmm", "property": "relaxed structure and formation energy", "method": {"name": "r²SCAN", "program": "dft", "known_error": "On alloys and other crystals with few anions or none in our tests, it missed measured formation enthalpies by 0.05 eV per atom and volumes by 1.5% on average. Its competing phases and elements may have used any of our builds. Put on one zero, their energies agreed within 0.13 meV per atom in nine of ten, but about one magnetic run in fifty ended in another state."}, "notes": ["A learned potential took the relaxation's first steps, and DFT finished it. No distortion of lower symmetry was looked for, except any that an order of spins or orbitals brings, so the crystal may be unstable against one.", "The hull is built from a list of measured and predicted phases of these elements, in the same method. Most of those were relaxed by a learned potential and then loosely by DFT, which in a few left the potential's cell as it was.", "In our tests the cohesive energies of 22 transition metals missed by 0.4 eV per atom on average, and a compound carries its elements' errors in proportion.", "The states at the Fermi level are averaged over about 0.1 eV.", "A label such as Ag1 counts that element's sites, in the structure's order.", "The formation energy is relative to bcc Ba, fcc Ag and α-Ga."], "values": {"formation_energy_eV_per_atom": -0.295, "energy_above_hull_meV_per_atom": 58, "cohesive_energy_eV_per_atom": 2.99, "band_gap_eV": 0.0, "states_at_fermi_level_per_eV_per_atom": 0.62, "unenhanced_sommerfeld_coefficient_mJ_per_K2_per_mol_of_atoms": 1.47, "density_g_per_cm3": 6.96, "volume_Å3_per_atom": 23.51, "magnetic_order": "none", "dimensions_of_bonding": 3, "is_polar": false, "nearest_neighbours_Å": {"Ag–Ga": 2.66, "Ba–Ga": 3.52}, "neighbours": {"Ba": "9 Ga (4 at 3.52, 4 at 3.63 and 1 at 3.89 Å) and 8 Ag (4 at 3.56 and 4 at 3.57 Å)", "Ag1": "4 Ga at 2.66 Å, 4 Ag at 3.34 Å and 4 Ba at 3.56 Å", "Ag2": "5 Ga (1 at 2.70 and 4 at 2.72 Å) and 4 Ba at 3.57 Å", "Ga1": "4 Ag at 2.72 Å, 4 Ga at 3.34 Å and 4 Ba at 3.52 Å", "Ga2": "5 Ag (4 at 2.66 and 1 at 2.70 Å) and 5 Ba (4 at 3.63 and 1 at 3.89 Å)"}, "lowest_mixture_of_other_formulas": [{"formula": "BaAgGa3", "space_group": "Cmcm", "share_of_atoms": 0.571, "formation_energy_eV_per_atom": -0.433, "structure_is_by_analogy": true}, {"formula": "BaAg5", "space_group": "P6/mmm", "share_of_atoms": 0.343, "formation_energy_eV_per_atom": -0.164, "structure_is_from": "the Materials Project"}, {"formula": "BaGa2", "space_group": "P6/mmm", "share_of_atoms": 0.086, "formation_energy_eV_per_atom": -0.577, "structure_is_from": "the Materials Project"}], "energy_above_that_mixture_meV_per_atom": 58}, "structure": {"origin_choice": 2, "cell": {"a": 4.72, "c": 10.554}, "sites": [["Ba", "2c", 0.25, 0.25, 0.2524], ["Ag", "2a", 0.75, 0.25, 0], ["Ag", "2c", 0.25, 0.25, 0.6277], ["Ga", "2b", 0.75, 0.25, 0.5], ["Ga", "2c", 0.25, 0.25, 0.8839]], "relaxed_in": "r²SCAN", "before_relaxation": {"source": "a calculated one from the Open Quantum Materials Database", "space_group": "P4/nmm", "origin_choice": 2, "cell": {"a": 4.681, "c": 11.024}, "sites": [["Ba", "2c", 0.25, 0.25, 0.2505], ["Ag", "2a", 0.75, 0.25, 0], ["Ag", "2c", 0.25, 0.25, 0.6293], ["Ga", "2b", 0.75, 0.25, 0.5], ["Ga", "2c", 0.25, 0.25, 0.8761]]}}, "notes_on_the_results": {"notes": ["Another structure of this formula, one from OQMD in space group I4/mmm, lies 29 meV per atom below the crystal. That structure has a formation energy of −0.324 eV per atom and 23.5 Å³ per atom, and is listed with 5 atoms in its primitive cell. On its own mesh of k-points, that structure's gap is zero in r²SCAN.", "No lower state came from starting with parallel spins."]}, "run_times": {"relaxation_and_ground_state": ["The learned potential PET-MAD, first guess at the structure, which DFT may not use (10 atoms): 15 s on 4 vCPUs (AMD EPYC).", "r²SCAN single point, 5 runs (10 atoms): from 7 s (128 k-points, light settings) to 15 s (128 k-points, spin-polarised, light settings) on 4 vCPUs, summing to 57 s.", "r²SCAN relaxation (10 atoms, 192 k-points, 7 steps): 11 s on 16 vCPUs (AMD EPYC).", "r²SCAN single point with band energies (10 atoms, 196 k-points, bands at 121 k-points): 16 s on 16 vCPUs (AMD EPYC).", "Together these used 12 vCPU-minutes."]}}